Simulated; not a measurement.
{"material": "amorphous SiO₂/largely crystalline HfO₂ with an oxide layer of 75% Tb and 25% Sc", "family": "dipole layers between amorphous silica and largely crystalline hafnia", "design": {"dopant": "Sc", "codopant": "Tb", "share": 75}, "added_cations_1e14_per_cm2": {"Sc": 1.81, "Tb": 5.44}, "method": "Learned potentials made this structure. NEP89 quenched the two films, and PET-MAD relaxed them, and then, with every mass set to 25 u, melted the middle of the stack at 5000 K, held it at 3200 K for 4.5 ps, cooled it to 1400 K in 9 ps and then to 100 K, and relaxed it. r²SCAN in our DFT code at 500 eV (PAW, Γ point, dipole correction) then relaxed it for up to 12 steps, towards 0.12 eV/Å. Atoms tagged 0 stayed where the potentials put them, and those tagged 2 moved as one body. The undoped stacks' and crystalline oxides' values were calculated beforehand in our DFT code, with the same PAW files. A threshold shift is the vacuum step of a blank, which is the same stack with a layer of HfO₂, less this stack's. The learned potential is poor for open 4f shells, so it melted Y in place of Tb, and only the DFT relaxation tells the two apart. There Tb is trivalent, with its 4f electrons held in the core, so their levels are left out of the gap.", "check_against_measurements": "This method missed its check: for six elements, differences between mean shifts were 0.32 V off, where 0.25 was allowed and predicting no change gives 0.44. That supports a large change's direction, and not its size. The other quantities are unchecked. Measured with Sc alone, in other stacks: −0.05 V for a whole film of its oxide, with fixed charge taken out (Adachi et al., ECS Transactions 11(4), 157, 2007). No measured shift was compared for Tb.", "limits": "There is no silicon channel, gate metal or fixed charge, and the layer was put at the interface by hand. The potentials have no explicit long-range electrostatics. PET-MAD's energies favour large dipoles more than r²SCAN's do, so it probably exaggerates differences between layers. The slab's free faces can set its gap. The melt's height is fixed by an assumed volume for each oxide, which the added thickness mostly repeats.", "note": "This is one small glass. Its step scatters from glass to glass by 0.6 to 1.2 V, depending on the layer, so only the mean of many is a prediction. A state's shares are as our DFT code divides it among the atoms, and another division would give other shares.", "caution": "Some of these results are doubtful; see the notes after them.", "zero_of_the_shifts": "The blank only adds HfO₂ to HfO₂, which should shift nothing, yet its vacuum step lies 0.26 ± 0.05 V from that of the stack with no layer, for an unknown cause. So the zero of these shifts is unsure by about that much, and those from the blank were mostly more negative than the measured ones. This layer's mean shift is negative from the blank and positive from the stack with no layer, so the calculation doesn't show which way it moves a threshold.", "threshold_shift_of_all_cells_V": {"mean": -0.254, "standard_error": 0.078, "cells": 127, "mean_from_the_stack_with_no_layer": 0.014}, "r2SCAN": {"vacuum_step_hafnia_less_silica_eV": -1.566, "slab_gap_eV": 4.181, "highest_filled_state_shares": {"Si": 0.03, "O": 0.95, "Hf": 0.0, "Tb": 0.01, "Sc": 0.0}, "lowest_empty_state_shares": {"Si": 0.0, "O": 0.38, "Hf": 0.44, "Tb": 0.01, "Sc": 0.17}, "threshold_shift_V": -0.576, "largest_force_left_eV_per_angstrom": 0.111, "dopants": {"Sc": {"effective_coordination_number": 4.18, "oxygen_bond_angstrom": 2.056, "share_of_its_oxygens_on_Si": 0.33, "share_of_its_oxygens_on_Hf": 0.56}, "Tb": {"effective_coordination_number": 5.8, "oxygen_bond_angstrom": 2.29, "share_of_its_oxygens_on_Si": 0.55, "share_of_its_oxygens_on_Hf": 0.52}}, "Si_O_Si_bridges": 41, "oxygens_on_one_Si": 14, "O_O_bonds": 0}, "structure_from_the_learned_potentials": {"cell_angstrom": [10.5, 10.5, 29.0], "elements": "Si Si O O O Si O Si Si O O Si O O Si O O O O O O Si O O Si Si Si Si O O O Si O O O O Si O Si O O O O O Si O O O Si O O Si O Si O O Si O O O Si O Si O O O O O Si O Si O Hf O Hf O O O O O O O O O Hf Hf Hf Hf O O O O O O O Hf Hf Hf O O O O O Hf Hf O O O O Hf O Hf O O O Hf O Hf Hf O Hf O O Hf O O O O Hf Hf Hf O Hf O O O O O Hf O Hf O O O O O O Tb Sc Tb Tb O O O O O Tb Sc O Tb O O Tb O", "tags": "11010011101110000100101101000010011000100000001101111100010111110011101111111111112121212122211211222122222122221212212212121221212111212111122211111111111111111111", "positions_angstrom": [[9.36, 6.366, 11.677], [5.706, 7.502, 9.442], [6.332, 1.3, 5.126], [7.875, 1.281, 14.759], [5.314, 8.679, 8.333], [4.929, 1.329, 5.979], [6.535, 8.196, 14.043], [8.601, 4.098, 10.431], [1.434, 0.23, 13.295], [9.841, 3.925, 6.853], [4.41, 2.804, 14.322], [2.818, 7.017, 15.062], [10.097, 4.753, 10.277], [1.359, 10.039, 5.372], [8.41, 9.022, 7.32], [3.289, 8.158, 5.552], [5.456, 6.79, 6.349], [8.086, 5.378, 11.37], [3.045, 9.826, 7.565], [9.927, 9.384, 6.891], [4.438, 6.583, 9.94], [8.284, 3.799, 7.314], [2.669, 1.091, 14.012], [0.399, 1.458, 13.034], [10.483, 0.13, 6.017], [5.152, 8.874, 13.69], [7.74, 1.018, 5.9], [6.879, 6.454, 7.043], [4.402, 2.863, 6.059], [0.426, 1.409, 6.888], [1.628, 3.424, 11.507], [3.821, 6.833, 6.332], [3.861, 0.31, 5.289], [0.286, 4.713, 14.39], [0.466, 6.112, 12.055], [8.003, 7.577, 6.715], [0.567, 2.962, 7.279], [3.082, 6.84, 7.81], [1.053, 3.998, 10.126], [7.867, 2.301, 6.886], [8.279, 9.181, 8.912], [9.19, 0.723, 5.146], [6.716, 6.516, 8.663], [3.444, 5.372, 5.705], [4.472, 10.071, 8.338], [1.948, 3.514, 6.704], [0.756, 9.724, 14.32], [4.086, 10.396, 9.894], [2.856, 9.693, 5.935], [9.176, 6.652, 13.43], [8.449, 2.781, 11.292], [3.375, 5.77, 8.978], [6.571, 8.173, 10.624], [0.26, 6.164, 13.658], [8.104, 3.951, 8.906], [0.556, 2.949, 8.897], [3.469, 4.04, 6.655], [2.23, 10.184, 11.94], [7.447, 10.14, 6.682], [4.618, 9.093, 12.182], [7.624, 2.677, 15.627], [4.465, 1.164, 12.161], [4.286, 1.318, 13.772], [7.205, 4.088, 14.913], [3.98, 4.497, 8.16], [5.157, 0.792, 7.513], [2.048, 5.219, 9.67], [8.224, 10.078, 11.473], [3.803, 10.321, 11.47], [7.414, 4.981, 6.618], [8.07, 8.842, 10.487], [9.2, 7.723, 10.868], [7.623, 4.564, 19.995], [4.278, 3.297, 18.093], [7.616, 9.567, 19.802], [6.108, 6.057, 16.609], [9.435, 8.409, 20.195], [2.23, 0.225, 16.5], [2.464, 7.765, 16.474], [0.661, 8.433, 18.221], [5.722, 3.188, 20.258], [7.667, 0.484, 18.031], [2.355, 9.534, 23.866], [7.662, 7.9, 18.514], [2.353, 2.849, 22.34], [9.259, 1.867, 18.647], [5.852, 8.098, 22.346], [9.489, 7.203, 18.061], [4.103, 6.695, 21.86], [7.607, 3.159, 18.604], [9.355, 9.53, 23.871], [7.603, 9.217, 22.053], [2.352, 1.473, 23.813], [3.961, 5.939, 18.154], [2.358, 3.239, 20.115], [4.105, 0.184, 23.438], [2.365, 7.149, 18.607], [0.118, 4.293, 16.514], [2.354, 6.724, 23.816], [0.604, 9.217, 22.05], [0.606, 6.696, 21.859], [9.158, 8.808, 16.446], [0.603, 3.967, 22.048], [5.853, 2.85, 22.34], [7.604, 0.183, 23.439], [2.351, 4.282, 23.867], [7.602, 6.697, 21.86], [9.258, 0.397, 20.065], [4.102, 1.446, 21.856], [7.604, 5.433, 23.439], [0.606, 1.445, 21.855], [9.354, 2.849, 22.34], [9.435, 3.194, 20.309], [5.855, 4.278, 23.869], [4.009, 8.505, 18.414], [4.103, 5.433, 23.441], [7.605, 1.445, 21.856], [5.715, 7.242, 18.217], [0.604, 5.433, 23.438], [9.354, 6.72, 23.813], [0.549, 9.838, 19.81], [4.104, 3.968, 22.052], [2.285, 8.411, 20.255], [9.354, 8.099, 22.344], [2.306, 0.372, 19.732], [4.107, 9.22, 22.049], [9.354, 1.469, 23.809], [1.735, 3.258, 16.023], [2.355, 8.1, 22.343], [4.124, 9.942, 19.894], [0.604, 0.184, 23.436], [9.237, 5.981, 16.446], [4.075, 4.548, 19.728], [6.022, 5.643, 19.559], [5.853, 9.527, 23.874], [5.825, 8.417, 20.206], [9.354, 4.28, 23.867], [2.329, 5.692, 20.05], [5.902, 1.911, 18.574], [5.974, 0.392, 19.989], [0.652, 4.539, 19.84], [5.855, 1.468, 23.808], [7.604, 3.968, 22.05], [5.851, 6.719, 23.815], [0.191, 0.528, 17.998], [9.239, 5.627, 19.437], [3.402, 5.535, 14.996], [4.882, 4.252, 16.091], [0.638, 9.605, 16.351], [1.908, 3.26, 13.679], [3.993, 9.602, 16.468], [9.076, 2.868, 16.447], [6.053, 8.883, 16.785], [4.341, 0.638, 18.107], [3.895, 8.152, 14.492], [5.033, 10.459, 14.428], [7.564, 6.326, 15.03], [7.579, 9.95, 16.232], [0.377, 3.215, 18.297], [2.28, 1.839, 17.954], [0.841, 5.74, 17.966], [1.382, 7.09, 14.302], [8.758, 1.228, 12.633], [6.281, 2.345, 16.534]]}, "structure_after_r2SCAN": {"cell_angstrom": [10.5, 10.5, 29.0], "elements": "Si Si O O O Si O Si Si O O Si O O Si O O O O O O Si O O Si Si Si Si O O O Si O O O O Si O Si O O O O O Si O O O Si O O Si O Si O O Si O O O Si O Si O O O O O Si O Si O Hf O Hf O O O O O O O O O Hf Hf Hf Hf O O O O O O O Hf Hf Hf O O O O O Hf Hf O O O O Hf O Hf O O O Hf O Hf Hf O Hf O O Hf O O O O Hf Hf Hf O Hf O O O O O Hf O Hf O O O O O O Tb Sc Tb Tb O O O O O Tb Sc O Tb O O Tb O", "tags": "11010011101110000100101101000010011000100000001101111100010111110011101111111111112121212122211211222122222122221212212212121221212111212111122211111111111111111111", "positions_angstrom": [[9.439, 6.141, 11.458], [5.703, 7.494, 9.445], [6.332, 1.3, 5.126], [7.681, 1.203, 14.576], [5.314, 8.679, 8.333], [4.929, 1.329, 5.979], [6.525, 8.409, 14.05], [8.521, 3.954, 10.446], [1.324, 0.374, 13.168], [9.841, 3.925, 6.853], [4.281, 2.85, 14.204], [2.751, 6.964, 14.797], [10.046, 4.687, 10.368], [1.359, 10.039, 5.372], [8.41, 9.022, 7.32], [3.289, 8.158, 5.552], [5.456, 6.79, 6.349], [8.046, 5.215, 11.403], [3.045, 9.826, 7.565], [9.927, 9.384, 6.891], [4.427, 6.572, 9.94], [8.284, 3.799, 7.314], [2.579, 1.094, 13.976], [0.408, 1.677, 12.874], [10.483, 0.13, 6.017], [5.096, 8.942, 13.589], [7.74, 1.018, 5.9], [6.879, 6.454, 7.043], [4.402, 2.863, 6.059], [0.426, 1.409, 6.888], [1.762, 3.449, 11.396], [3.821, 6.833, 6.332], [3.861, 0.31, 5.289], [0.267, 4.84, 14.31], [0.544, 6.089, 11.965], [8.003, 7.577, 6.715], [0.567, 2.962, 7.279], [3.082, 6.84, 7.81], [1.069, 4.004, 10.087], [7.867, 2.301, 6.886], [8.279, 9.181, 8.912], [9.19, 0.723, 5.146], [6.716, 6.516, 8.663], [3.444, 5.372, 5.705], [4.472, 10.071, 8.338], [1.948, 3.514, 6.704], [0.386, 9.93, 14.06], [4.046, 10.452, 9.852], [2.856, 9.693, 5.935], [9.15, 6.667, 13.218], [8.388, 2.58, 11.194], [3.361, 5.772, 8.971], [6.598, 8.113, 10.636], [0.213, 6.266, 13.528], [8.104, 3.951, 8.906], [0.556, 2.949, 8.897], [3.469, 4.04, 6.655], [2.162, 10.244, 11.873], [7.447, 10.14, 6.682], [4.598, 9.157, 12.077], [7.436, 2.624, 15.404], [4.382, 1.213, 12.104], [4.178, 1.348, 13.703], [7.088, 4.034, 14.667], [3.98, 4.497, 8.16], [5.157, 0.792, 7.513], [1.962, 5.272, 9.57], [8.427, 9.809, 11.51], [3.731, 10.378, 11.408], [7.414, 4.981, 6.618], [8.143, 8.673, 10.442], [9.211, 7.442, 10.56], [7.417, 4.469, 19.759], [4.074, 3.194, 17.874], [7.393, 9.471, 19.513], [5.903, 6.083, 16.302], [9.255, 8.283, 19.901], [1.961, 0.099, 16.303], [2.517, 7.531, 16.288], [0.481, 8.363, 17.881], [5.511, 3.06, 20.014], [7.441, 0.412, 17.745], [2.13, 9.382, 23.603], [7.449, 7.744, 18.311], [2.128, 2.698, 22.077], [9.015, 1.78, 18.397], [5.627, 7.947, 22.083], [9.287, 7.134, 17.835], [3.878, 6.544, 21.597], [7.386, 3.092, 18.35], [9.129, 9.378, 23.608], [7.377, 9.066, 21.79], [2.127, 1.322, 23.55], [3.776, 5.802, 17.907], [2.138, 3.108, 19.876], [3.88, 0.033, 23.175], [2.16, 7.034, 18.354], [-0.078, 4.24, 16.32], [2.128, 6.573, 23.552], [0.378, 9.066, 21.787], [0.381, 6.545, 21.596], [8.881, 8.709, 16.213], [0.378, 3.816, 21.784], [5.628, 2.699, 22.077], [7.379, 0.032, 23.176], [2.126, 4.131, 23.604], [7.376, 6.546, 21.597], [9.024, 0.278, 19.806], [3.877, 1.295, 21.593], [7.378, 5.282, 23.176], [0.38, 1.294, 21.592], [9.128, 2.698, 22.077], [9.198, 3.078, 20.067], [5.629, 4.127, 23.606], [3.777, 8.41, 18.255], [3.878, 5.282, 23.178], [7.379, 1.294, 21.593], [5.495, 7.167, 17.989], [0.379, 5.282, 23.175], [9.128, 6.569, 23.55], [0.333, 9.722, 19.549], [3.878, 3.816, 21.789], [1.991, 8.264, 20.007], [9.128, 7.948, 22.081], [2.081, 0.242, 19.501], [3.881, 9.068, 21.786], [9.128, 1.318, 23.546], [1.602, 3.241, 15.89], [2.129, 7.949, 22.08], [3.923, 9.871, 19.681], [0.379, 0.033, 23.173], [9.007, 5.881, 16.243], [3.876, 4.431, 19.499], [5.809, 5.524, 19.305], [5.628, 9.376, 23.611], [5.613, 8.321, 19.966], [9.129, 4.129, 23.604], [2.13, 5.565, 19.793], [5.696, 1.815, 18.307], [5.777, 0.293, 19.729], [0.434, 4.441, 19.626], [5.629, 1.316, 23.544], [7.379, 3.816, 21.787], [5.625, 6.568, 23.552], [-0.053, 0.463, 17.755], [9.04, 5.514, 19.205], [3.215, 5.449, 14.569], [4.68, 4.27, 15.957], [0.278, 9.669, 16.12], [1.962, 3.428, 13.593], [3.748, 9.502, 16.295], [8.888, 2.793, 16.22], [5.825, 8.86, 16.716], [4.104, 0.567, 17.892], [3.863, 8.092, 14.283], [4.915, 10.484, 14.368], [7.455, 6.247, 14.747], [7.285, 9.81, 15.87], [0.142, 3.139, 18.083], [2.066, 1.776, 17.734], [0.616, 5.674, 17.743], [1.283, 7.281, 14.152], [8.809, 1.058, 12.596], [6.078, 2.335, 16.294]]}, "notes_on_the_results": {"known_limit": "Where our DFT code holds a lanthanide's 4f shell in the core, it uses pslibrary's PAW files with an added f projector. That projector was set by agreement with VASP, so a repeat in VASP isn't wholly independent. "}, "run_times": ["melt and quench of 2 cells with the learned potential PET-MAD, 64 runs (164 atoms): 1,965 to 4,419 s each on 4 vCPUs (AMD EPYC, Intel Xeon).", "r²SCAN relaxation in our DFT code, 128 runs (164 atoms): 109 to 863 s each on 16 vCPUs (AMD EPYC, Intel Xeon).", "HSE06 single point in our DFT code, 4 runs (164 atoms): 542 to 845 s each on 16 vCPUs (AMD EPYC, Intel Xeon)."]}